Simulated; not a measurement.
{"formula": "FrAmO2(NO3)3", "space_group": "R-3c", "property": "orbital make-up of the electronic states", "method": {"name": "r²SCAN, with Löwdin's projections of the states", "program": "our DFT code", "known_error": "In our tests on 61 crystals, our DFT code and VASP agreed within 0.05 eV on a centre and 1 point on a share nine times in ten, but another choice of orbitals often changes a share by 10 to 60% of itself, and typically moves a centre by 0.1 eV, or by 0.3 for an early metal's d and 0.7 for a metal's p."}, "notes": ["Our DFT code projects the states on free atoms' orbitals, made orthogonal by Löwdin's method, and our own script averages over energy, so counts and shares are approximate.", "A shell's centre is the mean energy of the middle 80% of its filled states, over all its element's atoms, and its marks are the means around their 10% and 90% points. Its count includes its share of the bonds, so a formally empty shell has one too.", "What a shell has below the lowest energy that is counted, as in the 2s bands of N, O and F, is left out, so its count can be short.", "Energies are from the valence-band top, and states are counted down to −12 eV. A shell may have gaps between its marks, so its centre is a mean and needn't be a level. Weight in a distant band can pull a mark far out, and the centre too.", "In reality the 5f states of Am are much changed by spin–orbit coupling and by correlation, which are left out, so their figures are only a rough guide.", "The shares of the highest filled and the lowest empty state are means over any states that are degenerate with them. Those within 0.3 eV can differ, since a flatter band nearby can outweigh that state.", "The rest of the states lies in shells that aren't named, such as most elements' outer s, or in no orbital, as between the atoms. Most metals' empty p shells aren't projected on, so their neighbours' counts and shares take in part of that weight.", "The d shell of Am is wide enough to take in part of the neighbours' states, so its weight in the filled states can be too high.", "The remaining notes are on the crystal's structure and ground state.", "Nearly all the compounds of Am and Fr from which the hull is built are copies of like elements' compounds, so a missing competing phase is likelier than usual.", "A partly filled 5f shell has several states in r²SCAN, and a calculation can end in one that is up to 0.1 eV per atom above the lowest, with another gap and another ranking of the magnetic orders. In our tests against measurement, r²SCAN bound trivalent americium too weakly, by about 0.8 eV for each Am atom, and tetravalent by 0.4. So it can make americium divalent where it really isn't.", "The ground state's moments on americium are the spins alone, without the orbital moments that spin–orbit coupling brings. In trivalent americium, the usual kind, the orbital moment cancels the spin, so americium may really have no moment.", "r²SCAN puts the filled 5f levels of americium too high and the empty ones too low, so the real gap may be much wider than r²SCAN's, as it was by 1.5 to 2 eV in our tests of three dioxides.", "With spin–orbit coupling a gap in r²SCAN is usually too narrow, so it needn't be nearer the real one than the gap without.", "r²SCAN can choose the wrong magnetic order, or give one to a crystal that really has none."], "caution": "The crystal's structure or ground state is in some doubt; see the notes after the results.", "values": {"filled_shells": {"Am 6d": {"electrons_per_atom": 1.5, "centre_eV": -3.79, "lower_mark_eV": -7.7, "upper_mark_eV": -1.5}, "Am 5f": {"electrons_per_atom": 6.0, "centre_eV": -1.11, "lower_mark_eV": -2.8, "upper_mark_eV": 0.0}, "N 2p": {"electrons_per_atom": 1.8, "centre_eV": -7.26, "lower_mark_eV": -7.5, "upper_mark_eV": -6.6}, "O 2p": {"electrons_per_atom": 4.4, "centre_eV": -2.61, "lower_mark_eV": -7.5, "upper_mark_eV": -0.4}}, "shares_within_0.3_eV_of_the_valence_band_top_percent": {"O 2p": 72, "Am 5f": 25, "Am 6d": 1, "the rest": 2}, "shares_within_0.3_eV_of_the_conduction_band_bottom_percent": {"Am 5f": 76, "O 2p": 21, "the rest": 2}, "shares_of_the_highest_filled_state_percent": {"Am 5f": 55, "O 2p": 42, "Am 6d": 1, "the rest": 1}, "shares_of_the_lowest_empty_state_percent": {"Am 5f": 77, "O 2p": 21, "the rest": 2}, "other_spins_edge_below_the_valence_band_top_eV": 0.08, "other_spins_edge_above_the_conduction_band_bottom_eV": 0.83, "top_and_bottom_have_opposite_spins": false}, "structure": {"cell": {"a": 9.685, "c": 19.919}, "sites": [["Fr", "6b", 0, 0, 0], ["Am", "6a", 0, 0, 0.25], ["N", "18e", 0.2982, 0, 0.25], ["O", "12c", 0, 0, 0.1634], ["O", "18e", 0.4237, 0, 0.25], ["O", "36f", 0.0409, 0.5024, 0.9134]], "relaxed_in": "r²SCAN", "starting_structure": "a guess, made by putting other elements into another crystal's structure, with its cell estimated from like compounds, by learned potentials and a fit to DFT's volumes"}, "ground_state": {"method": "r²SCAN", "program": "our DFT code", "energy_above_hull_meV_per_atom": 0, "magnetic_order": "ferromagnetic", "kind_of_order_is_decided_in_this_method": false}, "notes_on_the_results": {"notes": ["The remaining notes are on the crystal's structure and ground state.", "The magnetic order is undecided, since the lowest states are too close to rank with confidence."]}, "run_times": {"this_property": ["Our DFT code, r²SCAN single point with density of states (32 atoms, 4×4×4 k-mesh, 7×7×7 k-mesh for the density of states, spin-polarised): 3.3 min on 16 vCPUs (Intel Xeon)."]}}